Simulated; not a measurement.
{"formula": "K3LaPu2Se6", "space_group": "C2/m", "property": "band gap", "method": {"name": "HSE06, without phonons or spin–orbit coupling", "program": "dft", "known_error": "We have no test on such magnets, and in our tests on four magnetic dioxides of actinides HSE06 missed the measured gap by 0.3 eV on average."}, "notes": ["Whether the gap is direct is judged in the zone of the magnetic cell, which is 4 times as large as the crystal's primitive cell and folds its bands.", "HSE06 with spin–orbit coupling isn't set up here for magnets.", "Spin–orbit coupling, which is left out, splits a partly filled f shell, and may change this gap markedly.", "The remaining notes are on the crystal's structure and ground state.", "A partly filled 5f shell has several states in r²SCAN, and a calculation can end in one that is up to 0.1 eV per atom above the lowest, with another gap and another ranking of the magnetic orders.", "r²SCAN puts the filled 5f levels of plutonium too high and the empty ones too low, so the real gap may be much wider than r²SCAN's.", "r²SCAN+rVV10 can choose the wrong magnetic order, or give one to a crystal that really has none."], "caution": "The crystal's structure or ground state is in some doubt; see the notes after the results.", "values": {"band_gap_eV": 2.56, "gap_type": "direct", "least_direct_gap_eV": 2.56, "band_gap_with_spin_orbit_eV": null}, "structure": {"cell": {"a": 7.515, "b": 13.013, "c": 7.924, "beta": 108.47}, "sites": [["K", "2a", 0, 0, 0], ["K", "4g", 0, 0.3345, 0], ["La", "2d", 0, 0.5, 0.5], ["Pu", "4h", 0, 0.1668, 0.5], ["Se", "4i", 0.2309, 0, 0.7121], ["Se", "8j", 0.2408, 0.33, 0.712]], "relaxed_in": "r²SCAN+rVV10", "starting_structure": "a calculated one from the Alexandria database"}, "ground_state": {"method": "r²SCAN+rVV10", "program": "dft", "energy_above_hull_meV_per_atom": 2, "band_gap_eV": 0.89, "magnetic_order": "antiferromagnetic"}, "notes_on_the_results": {"notes": ["The remaining notes are on the crystal's structure and ground state.", "The ground state's moments on plutonium are the spins alone, without the orbital moments that spin–orbit coupling brings. The real moments on plutonium, and their order, may be quite different, or they may vanish.", "In its magnetic order, a distortion shifts atoms by up to 0.01 Å, which is averaged out in the structure that is given."]}, "run_times": {"this_property": ["HSE06 single point with band energies (48 atoms, 4 k-points, bands at 3 k-points, spin-polarised): 7.3 h on 32 vCPUs (Intel Xeon).", "PBEsol+U single point, 2 runs (48 atoms, 4 k-points, spin-polarised): 1.7 to 24 min each on 16 vCPUs (Intel Xeon).", "PBEsol+U search for the lowest filling of the orbitals (48 atoms, 4 k-points, spin-polarised, light settings): 33 min on 16 vCPUs (Intel Xeon).", "HSE06 single point with band energies, unfinished (48 atoms, 4 k-points, bands at 3 k-points, spin-polarised): 10 h on 32 vCPUs (Intel Xeon).", "Together these used 569 vCPU-hours."]}}